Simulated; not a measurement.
{"material": "amorphous Sb₂₈As₁₄Ge₅Se₅₃", "family": "selector and phase-change alloys", "design": {"base": "Se", "second": "Sb", "second_percent": 28, "third": "As", "third_percent": 14, "fourth": "Ge", "fourth_percent": 5}, "nominal_atomic_percent": {"As": 14.0, "Ge": 5.0, "Sb": 28.0, "Se": 53.0}, "method": "One cell of this glass, which learned potentials quenched from the melt and DFT then relaxed. One cell's values scatter about the glass's. The melts were cooled under a load, which was chosen to bring six trial glasses near their measured densities. So fast a quench leaves more disorder than a real glass has, and the composition may really crystallise or unmix. VASP then calculated the cells in r²SCAN+rVV10 at one k-point, without spin. A cell counts as relaxed if no force is over 0.15 eV/Å. A learned potential proposes how the ions follow a strain or a field, and directions in which it slides are pinned. That can leave one cell's modulus a fifth too high. The moduli are Voigt's averages, an upper bound. Neighbours are counted within 0.4 Å of the sum of their covalent radii but not across four-membered rings, and their means are over the atoms. The mean bond length averages each kind of bond's median. The formation energy is from the elements' crystals and molecules, whose runs had their own cutoff and k-meshes, with no correction. The electrons' responses are plain r²SCAN's. The spectrum is of independent electrons on a finer mesh, with the empty bands raised by HSE06's shift. Tauc's line is fitted where α is 100,000 to 400,000 per cm. The index is at 1550 nm, from that spectrum alone. The index leaves out the defects' absorption, below the Tauc gap or under 0.25 eV in r²SCAN. A nearly gapless cell's index can be a fifth from the others'.", "check_against_measurements": {"summary": "Against measurements on chalcogenide films and glasses, this method's mean error, and its root-mean-square error in a change, were: density 3% low and 4% (32 cases, and 1 with no value); Young's modulus 14% low and 20% (32 cases); index 7% high and 11% (18 cases); dielectric constant κ 4% high and 24% (8 cases, and 2 with no value); Tauc gap 22% low and 29% (27 cases). Over amorphous materials of all sorts, they were 1% high and 2% for 50 bond lengths, and 1% high and 13% for 53 coordination numbers. Between like materials the Tauc gap did no better than predicting no change. There were too few cases to judge dielectric constant κ. No formation energy or thermal conductivity was compared.", "properties": {"density": {"bar": "met", "least_change_taken_as_resolved": "10%"}, "Young's modulus": {"bar": "missed, with an error in a change of 20%, against a bar of 13% and 44% for predicting no change", "least_change_taken_as_resolved": "22%"}, "refractive index": {"bar": "missed, with an error in a change of 11%, against a bar of 3.5% and 22% for predicting no change", "least_change_taken_as_resolved": "13%"}, "mean bond length": {"bar": "missed, with an error in a change of 2.7% among films, against a bar of 2% and 22% for predicting no change", "least_change_taken_as_resolved": "4%"}, "mean coordination number": {"bar": "missed, with an error in a change of 13% (15% among films), against a bar of 10% and 69% for predicting no change", "least_change_taken_as_resolved": "17%"}}, "failed": {"Tauc gap, between like materials": "an error in a change of 29%, against a bar of 9% and 24% for predicting no change"}}, "atoms_in_the_cell": {"As": 14, "Ge": 5, "Sb": 28, "Se": 53}, "density_g_per_cm3": 4.935, "youngs_modulus_gpa": 19.876, "mean_coordination": 2.56, "mean_bond_length_angstrom": 2.566, "formation_energy_ev_per_atom": -0.113, "bulk_modulus_gpa": 15.44, "shear_modulus_gpa": 7.731, "failures": [], "structure_from_the_learned_potential": {"cubic_cell_side_angstrom": 14.43, "positions_angstrom": {"As": [[11.966, 3.815, 1.764], [1.421, 13.466, 8.233], [7.324, 13.958, 8.455], [9.012, 13.997, 6.632], [1.464, 3.407, 11.961], [12.865, 1.505, 1.661], [8.536, 0.027, 13.019], [13.682, 4.697, 3.379], [10.213, 3.762, 11.999], [8.794, 11.064, 9.083], [5.509, 6.658, 5.536], [13.714, 3.565, 13.078], [7.938, 4.377, 11.268], [0.418, 2.342, 0.493]], "Ge": [[9.81, 9.278, 2.244], [4.132, 1.454, 1.694], [2.494, 8.282, 4.191], [5.786, 11.017, 10.236], [6.878, 13.471, 2.219]], "Sb": [[6.07, 3.082, 12.793], [12.244, 3.928, 9.393], [0.248, 7.711, 7.462], [8.035, 4.661, 8.525], [10.815, 2.395, 5.837], [5.175, 3.369, 7.529], [2.439, 11.487, 2.343], [5.696, 0.658, 6.644], [3.299, 10.474, 7.335], [8.69, 1.515, 9.694], [2.731, 3.318, 4.088], [7.108, 9.889, 0.329], [2.752, 1.187, 9.152], [13.281, 12.965, 5.407], [3.073, 11.591, 12.229], [8.286, 12.046, 4.903], [2.184, 7.731, 0.602], [1.047, 14.358, 13.805], [12.019, 5.138, 5.478], [8.667, 5.493, 3.269], [8.618, 6.832, 14.169], [0.198, 7.572, 12.335], [10.881, 9.579, 5.825], [7.082, 7.42, 8.721], [13.459, 11.432, 12.721], [9.523, 2.282, 14.173], [3.843, 6.221, 11.096], [10.969, 8.769, 11.47]], "Se": [[5.859, 12.719, 4.237], [11.743, 11.145, 10.791], [14.199, 5.683, 14.154], [12.958, 9.107, 13.812], [9.778, 8.837, 8.963], [4.317, 12.846, 10.173], [11.554, 0.682, 14.197], [4.206, 9.713, 4.99], [6.525, 1.344, 1.728], [7.881, 11.186, 11.336], [14.246, 0.298, 6.995], [11.427, 10.523, 3.434], [8.022, 1.515, 5.606], [7.735, 7.414, 6.157], [1.381, 5.415, 10.561], [12.975, 7.948, 5.487], [12.881, 7.325, 10.42], [10.763, 5.745, 13.209], [7.299, 6.58, 11.917], [6.104, 12.282, 0.314], [7.506, 9.232, 2.863], [11.779, 11.621, 7.115], [6.582, 10.512, 8.035], [3.255, 0.764, 3.79], [10.443, 5.632, 8.596], [9.144, 13.154, 2.696], [0.797, 9.59, 3.12], [0.917, 10.723, 11.051], [7.323, 5.052, 1.092], [3.006, 12.923, 6.489], [3.602, 0.215, 14.157], [13.754, 4.508, 7.302], [3.972, 6.315, 13.683], [3.611, 6.902, 2.611], [0.555, 1.781, 10.457], [11.201, 1.645, 8.462], [4.632, 6.757, 7.771], [0.198, 2.621, 4.065], [3.601, 3.72, 1.595], [11.584, 0.285, 4.506], [0.353, 12.7, 1.342], [4.496, 9.482, 11.499], [0.758, 10.227, 7.022], [10.034, 14.281, 11.138], [9.692, 10.326, 0.11], [6.545, 0.748, 11.761], [4.562, 3.692, 10.781], [1.771, 6.575, 5.654], [10.009, 3.194, 3.11], [10.653, 7.0, 2.297], [2.567, 3.049, 7.318], [3.485, 10.009, 0.414], [5.823, 4.228, 5.149]]}}, "structure_relaxed_by_dft": {"cubic_cell_side_angstrom": 14.471, "positions_angstrom": {"As": [[11.928, 3.721, 1.819], [1.52, 13.656, 8.275], [7.602, 14.109, 8.267], [8.85, 14.185, 6.132], [1.649, 3.46, 12.204], [12.7, 1.367, 1.523], [8.786, 14.378, 12.956], [13.626, 4.496, 3.497], [10.206, 3.792, 11.834], [8.839, 11.078, 9.1], [5.507, 6.856, 5.567], [13.841, 3.594, 13.212], [7.912, 4.059, 11.008], [0.38, 2.326, 0.714]], "Ge": [[9.72, 9.263, 2.211], [4.159, 1.428, 1.895], [2.28, 8.352, 4.255], [5.77, 11.084, 10.342], [6.843, 13.427, 1.972]], "Sb": [[6.107, 2.616, 13.179], [12.547, 3.957, 9.442], [14.4, 7.872, 7.471], [8.453, 4.733, 8.342], [10.568, 2.318, 6.084], [5.431, 3.632, 7.668], [2.233, 11.583, 2.455], [5.67, 0.833, 6.813], [3.145, 10.493, 7.407], [8.974, 1.475, 9.703], [2.775, 3.622, 4.044], [7.035, 9.825, 0.155], [2.984, 1.337, 9.145], [13.276, 13.18, 5.466], [3.066, 11.651, 12.369], [7.999, 11.981, 4.753], [2.329, 7.807, 0.593], [0.951, 14.385, 14.063], [11.978, 4.801, 5.618], [8.651, 5.54, 3.282], [8.452, 6.698, 14.124], [0.369, 7.454, 12.438], [10.732, 9.836, 5.925], [7.323, 7.465, 8.62], [13.404, 11.45, 12.682], [9.427, 2.321, 13.924], [4.231, 6.128, 11.269], [11.124, 8.613, 11.724]], "Se": [[5.612, 12.636, 3.83], [11.845, 10.886, 10.678], [14.421, 5.665, 14.34], [12.912, 9.118, 13.807], [9.847, 8.881, 8.927], [4.217, 12.845, 10.246], [11.755, 0.867, 13.842], [4.02, 9.771, 5.028], [6.535, 1.296, 1.518], [7.904, 11.256, 11.361], [14.442, 0.456, 6.989], [11.232, 10.615, 3.425], [7.412, 1.264, 4.955], [7.703, 7.837, 6.041], [1.604, 5.478, 10.809], [12.702, 8.174, 5.547], [13.002, 7.092, 10.669], [10.694, 5.645, 13.297], [7.32, 6.326, 11.776], [6.289, 12.324, 14.414], [7.384, 9.226, 2.723], [11.556, 12.029, 7.089], [6.557, 10.58, 8.151], [3.612, 1.129, 4.187], [10.793, 5.76, 8.711], [9.059, 13.074, 2.63], [0.618, 9.619, 3.127], [0.942, 10.771, 11.153], [7.224, 4.991, 1.135], [2.994, 12.919, 6.509], [3.435, 14.233, 0.336], [13.945, 4.41, 7.279], [4.323, 6.55, 13.881], [3.449, 6.902, 2.749], [0.866, 1.826, 10.607], [11.498, 1.669, 8.507], [4.724, 6.864, 7.819], [0.4, 2.52, 4.015], [3.596, 3.647, 1.485], [11.904, 0.662, 4.5], [0.074, 12.579, 1.308], [4.549, 9.571, 11.706], [0.604, 10.371, 7.077], [10.272, 14.185, 11.073], [9.634, 10.243, 0.041], [6.706, 0.493, 11.784], [4.641, 3.587, 11.008], [1.514, 6.696, 5.741], [9.955, 3.238, 3.189], [10.576, 7.0, 2.155], [2.81, 3.328, 7.468], [3.557, 10.146, 0.649], [5.91, 4.428, 5.219]]}}, "run_times": ["melt and quench on a learned NEP in LAMMPS, and an anneal on PET-MAD-S 1.6, 6 runs (100 atoms): 874 to 1,175 s each on 4 vCPUs (AMD EPYC).", "r²SCAN+rVV10 relaxation in VASP, 6 runs (100 atoms): 441 to 1,930 s each on 16 vCPUs (AMD EPYC).", "r²SCAN response to a field in VASP, 4 runs (100 atoms): 1,146 to 3,400 s each on 16 vCPUs (AMD EPYC, Intel Xeon).", "r²SCAN+rVV10 force constants in VASP, 4 runs (100 atoms): 592 to 927 s each on 16 vCPUs (AMD EPYC).", "r²SCAN+rVV10 elastic constants in VASP, 6 runs (100 atoms): 591 to 1,546 s each on 16 vCPUs (AMD EPYC).", "HSE06 levels in VASP, 4 runs (100 atoms): 202 to 515 s each on 16 vCPUs (AMD EPYC, Intel Xeon).", "r²SCAN optical spectrum in VASP, 4 runs (100 atoms): 394 to 771 s each on 16 vCPUs (AMD EPYC, Intel Xeon)."]}